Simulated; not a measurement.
{"formula": "Na2Zn3(SeO3)4", "space_group": "C2/c", "property": "relaxed structure and ground state", "method": {"name": "BLYP", "program": "dft", "in_general": "The crystal is relaxed with density functional theory in a plane-wave PAW code, using BLYP, a GGA functional, with spin. DFT starts from a learned potential's guess (PET-MAD or PET-OMat) where that lies near the starting structure, and from the starting structure too where the guess goes far. A few collinear magnetic orders are tried wherever a moment survives, and the relaxation keeps the starting symmetry unless such an order lowers it. All this is at 0 K, for perfectly ordered crystals, without zero-point energy, spin–orbit coupling, a Hubbard U or long-range dispersion forces."}, "values": {"volume_Å3_per_atom": 16.08, "density_g_per_cm3": 3.69, "formation_energy_eV_per_atom": -1.213, "band_gap_eV": 3.56, "least_direct_gap_eV": 3.56, "magnetic_order": "none"}, "structure": {"cell": {"a": 12.953, "b": 6.873, "c": 15.174, "beta": 89.89}, "sites": [["Na", "8f", 0.1286, 0.1347, 0.4682], ["Zn", "4e", 0, 0.2516, 0.25], ["Zn", "8f", 0.0136, 0.303, 0.8704], ["Se", "8f", 0.135, 0.3337, 0.0684], ["Se", "8f", 0.1752, 0.0883, 0.7341], ["O", "8f", 0.0344, 0.4206, 0.1427], ["O", "8f", 0.0587, 0.2154, 0.9902], ["O", "8f", 0.0957, 0.098, 0.6416], ["O", "8f", 0.1361, 0.289, 0.7942], ["O", "8f", 0.1226, 0.1074, 0.294], ["O", "8f", 0.1787, 0.4605, 0.521]], "relaxed_in": "BLYP", "starting_structure": "a measured one from the Crystallography Open Database", "before_relaxation": {"space_group": "C2/c", "cell": {"a": 12.141, "b": 6.731, "c": 14.552, "beta": 90.17}, "sites": [["Na", "8f", 0.1274, 0.1345, 0.463], ["Zn", "4e", 0, 0.2201, 0.25], ["Zn", "8f", 0.005, 0.3173, 0.8678], ["Se", "8f", 0.1392, 0.3296, 0.0681], ["Se", "8f", 0.1821, 0.1061, 0.7315], ["O", "8f", 0.0286, 0.393, 0.1397], ["O", "8f", 0.0703, 0.2133, 0.9828], ["O", "8f", 0.1, 0.0855, 0.6373], ["O", "8f", 0.1248, 0.3113, 0.7776], ["O", "8f", 0.1312, 0.0825, 0.2971], ["O", "8f", 0.1694, 0.4487, 0.5275]]}}, "measured": ["Measured at 293 K: a = 12.141 Å, b = 6.731 Å, c = 14.552 Å and β = 90.17° (Lü et al., Journal of Solid State Chemistry, 2016; COD 1560651). The relaxed volume is 13.6% larger. In the measured cell, the relaxed fractional coordinates put the farthest atom 0.32 Å from its measured place."], "notes_on_the_results": {"notes": ["Relaxed Na₂Zn₃(SeO₃)₄: space group C2/c, 42 atoms in the primitive cell, 16.08 Å³ per atom, 3.69 g/cm³", "Neighbours: Na has 6 O at 2.47 to 2.68 Å [NaO₆ octahedron, angles 68 to 113°]. Zn1 and Zn2 have 4 O at 1.96 to 2.05 Å [ZnO₄ tetrahedron, angles 95 to 120°]. Se1 and Se2 have 3 O at 1.68 to 1.82 Å [SeO₃ trigonal pyramid]. O1 has 1 Se at 1.82 Å and 2 Zn at 2.01 and 2.05 Å. O2 has 1 Se at 1.75 Å, 1 Zn at 2.00 Å (Se–O–Zn 130°) and 2 Na at 2.57 and 2.59 Å. O3 and O5 have 1 Se at 1.74 to 1.76 Å, 1 Zn at 1.99 to 2.01 Å (Se–O–Zn 121°) and 1 Na at 2.65 to 2.68 Å. O4 has 1 Se at 1.73 Å and 1 Zn at 1.96 Å (Se–O–Zn 126°). O6 has 1 Se at 1.68 Å and 2 Na at 2.47 and 2.59 Å. The shortest Na–Zn distance is 3.27 Å, Zn–Zn 3.57 Å and Na–Na 3.65 Å.", "Formation energy: −1.213 eV per atom, from bcc Na (space group Im-3m), hcp Zn (space group P6_3/mmc), trigonal Se (space group P3_121) and O₂ molecules.", "Magnetism: no moments survive from a start with parallel spins.", "Band gap (BLYP): 3.56 eV, direct, at the zone-boundary point k = (1, 0, 0). The conduction bands are as low at a point near k = (0.88, 0, −0.3), to within 0.01 eV. Here k is in the reciprocal axes of the conventional cell."]}, "run_times": {"this_calculation": ["The learned potential PET-MAD, first guess at the structure, which DFT may not use (42 atoms): 13 s on 4 vCPUs (Intel Xeon).", "BLYP single point (42 atoms, 16 k-points, spin-polarised): 54 s on 4 vCPUs (AMD EPYC).", "BLYP single point (42 atoms, 72 k-points): 28 s on 16 vCPUs (Intel Xeon).", "BLYP relaxation (42 atoms, 16 k-points, 9 steps): 52 s on 16 vCPUs (Intel Xeon).", "BLYP single point with band energies, 3 runs (42 atoms, 16 k-points): from 11 s (bands at 11 k-points) to 28 s (bands at 42 k-points) on 16 vCPUs, summing to 53 s.", "BLYP single point with band energies (42 atoms, 16 k-points, bands at 5 k-points): 18 s on 4 vCPUs (AMD EPYC).", "Together these used 41 vCPU-minutes."]}}